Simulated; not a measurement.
{"formula": "Y2MgCu2", "space_group": "Immm", "property": "Bader charges", "method": {"name": "r²SCAN, with Bader's analysis of the density", "program": "our DFT code", "known_error": "In our tests on over 100 crystals, our DFT code's and VASP's mean charges of an element differed by 0.01 e in the median, and by about 0.3 e at most, in perchlorates, where our DFT code's match a calculation with all the electrons."}, "notes": ["A Bader charge is not an oxidation state: in a salt it's usually smaller, and in an alloy it also counts how the atoms share the space.", "Our own script averages the atoms' charges, and gives any maximum of the density on a bond between two like atoms of a non-metal or metalloid to those atoms.", "Electrons between the atoms, as in an electride, count as an atom's unless the density has a maximum there."], "values": {"mean_charges_e": {"Y": 1.45, "Mg": 1.08, "Cu": -1.99}, "mean_basin_volumes_Å3": {"Y": 18.4, "Mg": 10.8, "Cu": 29.7}}, "structure": {"cell": {"a": 4.473, "b": 5.889, "c": 8.12}, "sites": [["Y", "4i", 0, 0, 0.2903], ["Mg", "2b", 0, 0.5, 0.5], ["Cu", "4g", 0, 0.2954, 0]], "relaxed_in": "r²SCAN", "starting_structure": "a calculated one from the Alexandria database"}, "ground_state": {"method": "r²SCAN", "program": "our DFT code", "energy_above_hull_meV_per_atom": 35, "magnetic_order": "none"}, "notes_on_the_results": {"notes": ["The remaining notes are on the crystal's structure and ground state.", "The crystal lies 35 meV per atom above another structure of this formula, a measured one (COD 7222594) in space group P4/mbm."]}, "run_times": {"this_property": ["Our DFT code, r²SCAN single point with Bader charges (5 atoms, 864 k-points): 22 s on 4 vCPUs (Intel Xeon)."]}}